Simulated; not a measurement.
{"material": "amorphous Hf₇₂Ta₁₉Nb₉ oxide", "family": "optical oxide films and glasses", "design": {"base": "Hf", "second": "Nb", "second_percent": 9, "third": "Ta", "third_percent": 19, "fourth": null, "fourth_percent": 0}, "nominal_atomic_percent": {"Hf": 22.93, "Nb": 2.87, "O": 68.15, "Ta": 6.05}, "method": "One cell of this glass, which learned potentials quenched from the melt and DFT then relaxed. One cell's values scatter about the glass's. Springs kept the hot anions from pairing. So fast a quench leaves more disorder than a real glass has, and the composition may really crystallise or unmix. VASP then calculated the cells in r²SCAN+rVV10 at one k-point, without spin. A cell counts as relaxed if no force is over 0.15 eV/Å. A learned potential proposes how the ions follow a strain or a field, and directions in which it slides are pinned. That can leave one cell's modulus a fifth too high. The moduli are Voigt's averages, an upper bound. Neighbours are counted within 1.32 times the cation's usual distance to its three nearest anions, and their means are over the cations. The mean bond length averages each kind of bond's median. The formation energy is from the elements' crystals and molecules, whose runs had their own cutoff and k-meshes, with no correction. The electrons' responses are plain r²SCAN's. The spectrum is of independent electrons on a finer mesh, with the empty bands raised by HSE06's shift. Tauc's line is fitted where α is 30,000 to 200,000 per cm, and no gap is given where it ends well below the cells' lowest transitions. The index is at 633 nm, from ε∞ in a finite field, with that spectrum's dispersion.", "check_against_measurements": {"summary": "Against measurements on dense films and bulk glasses of oxides and oxynitrides, this method's mean error, and its root-mean-square error in a change, were: density 1% low and 5% (45 cases); Young's modulus 18% low and 21% (29 cases); index 1% high and 3% (34 cases); dielectric constant κ 3% low and 37% (76 cases); Tauc gap 13% low and 23% (31 cases, and 1 with no value). Over amorphous materials of all sorts, they were 1% high and 2% for 50 bond lengths, and 1% high and 13% for 53 coordination numbers. No formation energy or thermal conductivity was compared.", "properties": {"density": {"bar": "met", "least_change_taken_as_resolved": "12%"}, "Young's modulus": {"bar": "missed, with an error in a change of 21% (23% among films), against a bar of 11% and 64% for predicting no change", "least_change_taken_as_resolved": "26%"}, "refractive index": {"bar": "missed, with an error in a change of 4.1% among films, against a bar of 3.5% and 19% for predicting no change", "least_change_taken_as_resolved": "7%"}, "dielectric constant κ": {"bar": "missed, with an error in a change of 37% (45% among films), against a bar of 15% and 90% for predicting no change", "least_change_taken_as_resolved": "57%"}, "Tauc gap": {"bar": "missed, with an error in a change of 23%, against a bar of 9% and 39% for predicting no change", "least_change_taken_as_resolved": "26%"}, "mean bond length": {"bar": "missed, with an error in a change of 2.7% among films, against a bar of 2% and 22% for predicting no change", "least_change_taken_as_resolved": "4%"}, "mean coordination number": {"bar": "missed, with an error in a change of 13% (15% among films), against a bar of 10% and 69% for predicting no change", "least_change_taken_as_resolved": "17%"}}}, "atoms_in_the_cell": {"Hf": 23, "Nb": 2, "O": 66, "Ta": 6}, "density_g_per_cm3": 8.955, "youngs_modulus_gpa": 132.624, "mean_coordination": 6.419, "mean_bond_length_angstrom": 2.092, "formation_energy_ev_per_atom": -3.511, "static_dielectric_constant": 21.534, "refractive_index": 2.139, "tauc_gap_ev": 4.736, "bulk_modulus_gpa": 120.749, "shear_modulus_gpa": 50.353, "electronic_dielectric_constant": 4.42, "hse06_gap_between_levels_at_gamma_ev": 4.502, "failures": [], "structure_from_the_learned_potential": {"cubic_cell_side_angstrom": 10.638, "positions_angstrom": {"Hf": [[3.127, 9.281, 2.978], [0.846, 9.977, 5.503], [3.381, 2.462, 2.213], [10.277, 4.562, 7.49], [3.47, 8.468, 0.015], [8.448, 2.458, 5.409], [0.854, 2.772, 4.299], [5.294, 4.458, 4.614], [5.145, 0.442, 0.189], [8.274, 4.27, 10.515], [7.639, 6.334, 6.414], [7.136, 7.861, 9.372], [6.12, 7.547, 3.358], [1.857, 6.379, 5.842], [7.131, 2.17, 2.225], [2.643, 5.685, 2.413], [10.57, 1.372, 8.223], [5.494, 5.462, 0.981], [10.033, 8.293, 7.963], [8.643, 0.145, 0.077], [4.151, 1.218, 5.341], [4.788, 8.962, 6.116], [8.582, 4.975, 3.352]], "Nb": [[6.129, 3.866, 8.123], [4.316, 6.658, 8.26]], "O": [[9.469, 5.067, 1.488], [1.446, 2.706, 8.099], [1.949, 9.465, 1.108], [2.98, 10.051, 5.647], [6.928, 2.442, 6.862], [5.277, 2.077, 1.484], [8.031, 8.133, 7.588], [6.999, 6.016, 4.335], [8.716, 4.627, 5.742], [4.205, 4.709, 8.292], [8.931, 9.043, 9.746], [10.167, 7.723, 1.389], [0.217, 10.206, 7.517], [10.194, 4.604, 9.598], [0.862, 8.072, 6.381], [7.09, 4.35, 1.814], [1.457, 5.788, 0.841], [2.859, 1.312, 0.616], [3.32, 0.626, 3.362], [5.127, 7.073, 10.182], [9.693, 2.667, 7.022], [4.598, 9.651, 1.513], [4.396, 8.275, 4.145], [8.331, 6.405, 10.159], [2.361, 2.181, 5.63], [6.586, 7.059, 1.569], [2.861, 7.326, 9.132], [7.998, 1.033, 3.799], [3.919, 10.056, 9.656], [5.725, 10.505, 4.664], [7.985, 0.329, 6.367], [9.626, 6.408, 7.135], [4.609, 2.689, 3.987], [9.506, 9.329, 4.935], [2.221, 3.843, 3.218], [5.853, 1.991, 9.119], [4.819, 5.738, 3.124], [5.369, 8.3, 7.937], [8.005, 4.091, 8.439], [0.343, 7.365, 9.367], [3.428, 7.456, 1.8], [3.631, 7.25, 6.509], [1.114, 1.754, 2.476], [8.593, 1.061, 8.836], [5.219, 0.162, 7.013], [7.032, 0.312, 1.25], [10.614, 1.134, 5.14], [0.106, 0.991, 10.207], [8.439, 2.363, 0.696], [1.77, 6.596, 3.923], [7.846, 8.887, 3.096], [6.699, 8.256, 5.427], [4.421, 2.73, 6.844], [1.709, 5.306, 7.661], [9.625, 3.296, 3.766], [6.47, 6.165, 8.18], [9.516, 6.786, 3.755], [1.046, 9.21, 3.581], [6.206, 4.365, 10.091], [7.093, 3.382, 4.08], [6.62, 10.122, 9.516], [3.828, 4.332, 1.252], [0.889, 4.324, 5.708], [3.447, 4.869, 5.552], [6.126, 4.827, 6.373], [9.96, 10.336, 1.67]], "Ta": [[10.453, 6.257, 0.151], [2.719, 3.668, 6.964], [1.09, 0.517, 1.096], [6.779, 0.769, 7.982], [7.614, 10.042, 4.731], [9.834, 8.486, 3.045]]}}, "structure_relaxed_by_dft": {"cubic_cell_side_angstrom": 10.606, "positions_angstrom": {"Hf": [[3.113, 9.23, 2.974], [0.845, 9.959, 5.496], [3.357, 2.467, 2.19], [10.202, 4.555, 7.466], [3.46, 8.439, 0.009], [8.429, 2.451, 5.403], [0.846, 2.784, 4.292], [5.262, 4.43, 4.613], [5.097, 0.46, 0.181], [8.273, 4.236, 10.487], [7.605, 6.333, 6.389], [7.102, 7.816, 9.374], [6.088, 7.521, 3.322], [1.816, 6.362, 5.822], [7.093, 2.166, 2.229], [2.661, 5.682, 2.42], [10.539, 1.372, 8.23], [5.485, 5.434, 0.961], [9.988, 8.283, 7.941], [8.607, 0.146, 0.1], [4.136, 1.209, 5.306], [4.761, 8.937, 6.096], [8.548, 4.963, 3.344]], "Nb": [[6.122, 3.854, 8.097], [4.29, 6.632, 8.22]], "O": [[9.459, 5.038, 1.488], [1.475, 2.67, 8.085], [1.94, 9.402, 1.103], [2.958, 10.021, 5.613], [6.938, 2.432, 6.869], [5.248, 2.094, 1.458], [7.987, 8.092, 7.578], [6.974, 6.001, 4.317], [8.677, 4.604, 5.739], [4.182, 4.665, 8.276], [8.901, 9.019, 9.721], [10.141, 7.686, 1.387], [0.201, 10.186, 7.504], [10.193, 4.561, 9.58], [0.86, 8.071, 6.356], [7.079, 4.33, 1.802], [1.49, 5.811, 0.839], [2.854, 1.276, 0.613], [3.303, 0.611, 3.331], [5.113, 7.042, 10.135], [9.679, 2.65, 7.001], [4.584, 9.624, 1.495], [4.383, 8.241, 4.145], [8.327, 6.371, 10.132], [2.362, 2.2, 5.598], [6.589, 7.037, 1.533], [2.842, 7.287, 9.099], [7.968, 1.031, 3.801], [3.892, 10.022, 9.598], [5.693, 10.462, 4.639], [7.948, 0.3, 6.371], [9.609, 6.412, 7.073], [4.592, 2.672, 3.941], [9.474, 9.306, 4.931], [2.216, 3.856, 3.218], [5.807, 1.979, 9.079], [4.821, 5.703, 3.104], [5.354, 8.258, 7.907], [8.02, 4.11, 8.398], [0.345, 7.347, 9.327], [3.5, 7.426, 1.8], [3.596, 7.237, 6.483], [1.115, 1.776, 2.476], [8.562, 1.078, 8.832], [5.186, 0.167, 6.984], [6.99, 0.316, 1.259], [10.567, 1.144, 5.133], [0.103, 0.976, 10.206], [8.425, 2.337, 0.711], [1.806, 6.673, 3.9], [7.826, 8.846, 3.078], [6.676, 8.228, 5.407], [4.455, 2.749, 6.765], [1.7, 5.294, 7.638], [9.584, 3.289, 3.756], [6.447, 6.125, 8.17], [9.489, 6.758, 3.761], [1.034, 9.226, 3.561], [6.209, 4.322, 10.06], [7.055, 3.374, 4.075], [6.595, 10.075, 9.498], [3.81, 4.327, 1.23], [0.86, 4.339, 5.683], [3.422, 4.868, 5.528], [6.11, 4.825, 6.351], [9.918, 10.286, 1.697]], "Ta": [[10.436, 6.225, 0.144], [2.72, 3.662, 6.966], [1.082, 0.494, 1.126], [6.76, 0.739, 7.964], [7.592, 9.995, 4.718], [9.811, 8.466, 3.034]]}}, "run_times": ["melt and quench on the learned potential PET-MAD-S 1.6 (with VASP's single points, to correct its pressure), 6 runs (97 to 104 atoms): 5,703 to 9,113 s each on 4 vCPUs (AMD EPYC).", "r²SCAN+rVV10 relaxation in VASP, 6 runs (97 to 104 atoms): 600 to 3,010 s each on 16 vCPUs (AMD EPYC, Intel Xeon).", "r²SCAN response to a field in VASP, 4 runs (97 to 104 atoms): 1,003 to 4,750 s each on 16 vCPUs (AMD EPYC, Intel Xeon).", "r²SCAN+rVV10 force constants in VASP, 4 runs (97 to 104 atoms): 541 to 759 s each on 16 vCPUs (AMD EPYC, Intel Xeon).", "r²SCAN+rVV10 elastic constants in VASP, 6 runs (97 to 104 atoms): 1,098 to 2,807 s each on 16 vCPUs (AMD EPYC).", "HSE06 levels in VASP, 4 runs (97 to 104 atoms): 311 to 1,281 s each on 16 vCPUs (AMD EPYC).", "r²SCAN optical spectrum in VASP, 4 runs (97 to 104 atoms): 784 to 1,728 s each on 16 vCPUs (AMD EPYC, Intel Xeon)."]}